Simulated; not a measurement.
{"formula": "HfNb8B12", "space_group": "Immm", "property": "optical response and colour of a metal", "method": {"name": "r²SCAN", "program": "dft", "known_error": "In our tests on 21 metals, its reflectance near 633 nm missed the measured one by 4 percentage points in the median, but by 19 to 28 in copper, TiN and AuAl₂, and in an earlier test by 38 in VN."}, "notes": ["The spectrum is that of independent particles, without local fields or spin–orbit coupling. The free electrons' damping isn't calculated, but taken as 0.1 eV. The transitions between bands are smeared by 0.1 eV, and their lifetimes, which would smooth peaks and dips, are left out.", "A reflectance is a flat surface's at normal incidence, and the colour is that of its mirror reflection in daylight. They and ε are means over polarisations. The film is free-standing and has that mean ε, and the sunlight is AM1.5G. The sphere is far smaller than the wavelength, and a value for a range is a mean over photon energy.", "The lowest plasmon is taken as the first energy at which ε₁ rises through zero with an ε₂ under 2, or under 5 if that zero is sharp. The strongest peak of energy loss can lie far higher. Over 8 eV ε₁ often grazes zero, so the plasmon can be many eV wide, and another zero could have counted. Its energy hasn't been tested against measurement."], "structure": {"cell": {"a": 3.151, "b": 3.324, "c": 42.331}, "sites": [["Hf", "2a", 0, 0, 0], ["Nb", "4i", 0, 0, 0.3331], ["Nb", "4j", 0.5, 0, 0.0623], ["Nb", "4j", 0.5, 0, 0.2717], ["Nb", "4j", 0.5, 0, 0.3945], ["B", "4i", 0, 0, 0.1456], ["B", "4i", 0, 0, 0.1883], ["B", "4i", 0, 0, 0.4783], ["B", "4j", 0.5, 0, 0.123], ["B", "4j", 0.5, 0, 0.2109], ["B", "4j", 0.5, 0, 0.4553]], "relaxed_in": "r²SCAN", "starting_structure": "a calculated one from the Materials Project"}, "values": {"unscreened_plasma_energy_of_free_electrons_eV": 4.64, "least_unscreened_plasma_energy_over_polarisations_eV": 3.98, "polarisation_of_plasmon_and_onset": "along a", "lowest_plasmon_eV": 22.59, "interband_onset_eV": null, "reflectance_percent": {"450 nm": 49, "550 nm": 51, "633 nm": 53, "650 nm": 53}, "permittivity_at_633_nm": {"ε1": 1.7, "ε2": 20}, "interband_ε2": {"0.5 eV": 74, "0.75 eV": 47, "1 eV": 34, "1.25 eV": 25, "1.5 eV": 23, "2 eV": 20, "3 eV": 16, "5 eV": 12}, "colour_CIELAB": {"L*": 77, "a*": 0, "b*": 3, "C*": 3}, "sunlight_absorbed_by_an_opaque_piece_percent": 41, "daylight_through_a_10_nm_film_percent": 23, "width_of_hyperbolic_range_eV": 0.0, "absorption_of_a_small_sphere_in_water_um2_per_um3": {"400 to 700 nm": 13, "700 to 1350 nm": 5.5}, "mean_interband_ε2_from_800_to_2500_nm": 38}, "ground_state": {"method": "r²SCAN", "program": "dft", "energy_above_hull_meV_per_atom": 5, "magnetic_order": "none"}, "notes_on_the_results": {"notes": ["The free electrons' plasma energy is 4.64 eV (5.2 along a, 4.7 along b and 4.0 along c). The plasmon is given for light polarised along a, where the crystal conducts best. That polarisation's ε₁ first rises through zero at 1.87 eV, but with an ε₂ of 19 that is too damped to count as a plasmon. The lowest zero that is sharp, or has little loss, is the plasmon at 22.59 eV.", "For light polarised along a, the ε₂ of the transitions between bands is already over 1 at 0.3 eV, the lowest energy that is looked at, so no onset is given. A clear window, in which it stays under 1 just above the plasmon, is looked for only where the plasmon lies under 5 eV.", "The absorption of a small sphere of it in water has no strong, clear peak between 0.5 and 5 eV, but rises to 40 μm² per μm³ by 5 eV. The sphere's plasmon needs ε₁ near −3.5 and a small ε₂.", "From 4.83 eV to 6.92 eV, ε₁ is negative for one polarisation and positive for another, and that is the widest of several such stretches. But to count as hyperbolic it has to be larger in size than ε₂ in both, and no such range is 0.05 eV wide. Within that stretch it comes nearest at 6.39 eV, where ε is 1.2 + 9.2i along a, −1.3 + 9.8i along b and 0.51 + 9.1i along c."]}, "run_times": {"this_property": ["r²SCAN single point with independent-particle optics (21 atoms, 289 k-points, 204 bands, k·p interpolation between the k-points): 97 s on 16 vCPUs (AMD EPYC)."]}}